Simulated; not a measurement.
{"formula": "TlBiTe2", "space_group": "R-3m", "property": "point defect", "of": {"defect": "Tl on Bi's site"}, "method": {"name": "HSE06 supercell at one k-point, with the atoms held where r²SCAN+rVV10 left them after a search in PBEsol, and corrected for its size", "program": "VASP 6.6.1, with our DFT code for the band gap and the permittivities, and pydefect 0.10.1 for the correction"}, "notes": ["Charges from 0 to −2 were calculated, in a supercell of 48 atoms whose images lie 12.2 Å apart. There, at one mean-value k-point, away from Γ, VASP relaxed eight defect structures with PBEsol, and then, with r²SCAN+rVV10, the best at each charge that the defect held. A relaxation stops, often at its first step in the second functional, once it is predicted to gain under 4 meV more in the first or 8 meV in the second, and that gain is counted. One that runs out of steps may have up to 50 meV left. The size correction (after Kumagai and Oba) uses a static permittivity of 65 to 114 by axis.", "Only the nearest neighbours are listed, so longer bonds may be left out.", "The remaining notes are on the crystal's structure and ground state.", "Without spin–orbit coupling, the gap in r²SCAN+rVV10 of a compound of Pb, Bi or Po can be far wider than the real one, as it is in PbTe and Bi₂Te₃.", "With spin–orbit coupling a gap in r²SCAN+rVV10 is usually too narrow, so it needn't be nearer the real one than the gap without."], "caution": "Some of these results are doubtful; see the notes after them.", "structure": {"cell": {"a": 4.522, "c": 23.504}, "sites": [["Tl", "3a", 0, 0, 0], ["Bi", "3b", 0, 0, 0.5], ["Te", "6c", 0, 0, 0.242]], "relaxed_in": "r²SCAN+rVV10", "starting_structure": "a calculated one from the Materials Project"}, "values": {"host_band_gap_eV": 0.67, "stable_charges": null, "transition_levels": [{"charges": "0/-2", "above_valence_band_eV": null, "below_conduction_band_eV": null}]}, "ground_state": {"method": "r²SCAN+rVV10", "program": "our DFT code", "energy_above_hull_meV_per_atom": 0, "magnetic_order": "none"}, "notes_on_the_results": {"notes": ["VASP then ran HSE06 on three of the defect's structures and on the perfect cell, with the atoms held. Those are the states that were stable in r²SCAN or might become so, and the hybrid hasn't tested any other charge. The valence-band top is the perfect cell's highest level, moved by r²SCAN's step from its k-point to the true top, and the gap of 0.7 eV is HSE06's by our DFT code. Spin–orbit coupling is left out, and may narrow that gap by up to about 1 eV.", "A carrier is widely spread in the hybrid. In so small a cell its exchange with itself and the size correction then make its level too deep, so that isn't settled. In our tests such acceptors came out 0.15 to 0.35 eV deeper than measured.", "As the Fermi level rises through the gap, the defect's charge seems to go from 0 to −2. (0/−2) isn't settled, and came out 0.16 eV above the valence-band top and 0.50 eV below the conduction-band bottom. It takes more than one electron at once, but there the charge −1 lies 0.01 eV higher, so near that a negative U isn't shown. No positive state was found to be stable in the gap.", "Counting from the valence-band top, the study from r²SCAN+rVV10's energies, in the same gap, has (0/−1) at 0.06 eV; (−1/−2) at 0.06 eV.", "At a charge of −2, it has 6 Te at 3.29 to 3.32 Å, where Bi had 6 Te at 3.15 Å. At a charge of 0, it has 6 Te at 3.13 to 3.17 Å, where Bi had 6 Te at 3.15 Å.", "At a charge of 0 a carrier has a wide orbital, which in so small a cell gains up to 0.08 eV too much by exchange with itself, so it may be bound that much less.", "No run was made at a positive charge, since the search stops where PBEsol shows no level of the defect's own for more holes, so such a state isn't ruled out."], "on_the_method": {"known_error": "This sort of defect wasn't checked systematically, but donors' levels deeper than 0.1 eV were 0.3 eV from measured ones on average, and anion vacancies' 0.5 eV."}}, "run_times": {"this_property": ["Our DFT code, r²SCAN single point, 2 runs (4 atoms): 7 s (64 k-points) and 10 s (256 k-points) on 4 vCPUs (AMD EPYC).", "Our DFT code, r²SCAN single point with band energies, 3 runs (4 atoms, 196 k-points): from 5 s (bands at 11 k-points) to 15 s (bands at 98 k-points) on 4 vCPUs (AMD EPYC), summing to 27 s.", "Our DFT code, HSE06 single point with band energies (4 atoms, 108 k-points, bands at 2 k-points): 33 s on 16 vCPUs (AMD EPYC).", "Our DFT code, r²SCAN single point with band energies (4 atoms, 196 k-points, bands at 4 k-points): 8 s on 4 vCPUs (Intel Xeon 6975P-C).", "Our DFT code, r²SCAN DFPT Γ-point phonons, permittivity and Born charges with their ground state (4 atoms, 256 k-points, further k-points of its own for the field's response): 3.3 min on 4 vCPUs (Intel Xeon Platinum 8175M).", "pydefect, finite-size charge corrections, 9 runs: 2 to 4 s each on 4 vCPUs, summing to 24 s.", "Its runs, timed or not, include those on the perfect crystal, and the semilocal search for the defect's structures."]}}